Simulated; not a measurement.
{"formula": "YbTiSbO6", "space_group": "P312", "property": "Bader charges", "method": {"name": "r²SCAN, with Bader's analysis of the density", "program": "our DFT code", "known_error": "In our tests on over 100 crystals, our DFT code's and VASP's mean charges of an element differed by 0.01 e in the median, and by about 0.3 e at most, in perchlorates, where our DFT code's match a calculation with all the electrons."}, "notes": ["A Bader charge is not an oxidation state: in a salt it's usually smaller, and in an alloy it also counts how the atoms share the space.", "Our own script averages the atoms' charges, and gives any maximum of the density on a bond between two like atoms of a non-metal or metalloid to those atoms.", "The values leave out spin–orbit coupling.", "The remaining notes are on the crystal's structure and ground state.", "r²SCAN binds trivalent Yb too weakly, by about 0.6 eV for each Yb atom beyond its usual error, and divalent YbCl₂ by 0.4, in our tests against measurement. It also puts Yb's filled 4f levels too high, which narrows the gap of a compound of divalent Yb or closes it.", "Beside the open 4f shell of trivalent Ce, Eu or Yb, the gap in r²SCAN usually opens at the 4f levels, and was 4 to 8 times too narrow in our tests on five oxides.", "With spin–orbit coupling a gap in r²SCAN is usually too narrow, so it needn't be nearer the real one than the gap without.", "r²SCAN can choose the wrong magnetic order, or give one to a crystal that really has none."], "caution": "The crystal's structure or ground state is in some doubt; see the notes after the results.", "values": {"mean_charges_e": {"Yb": 2.28, "Ti": 2.36, "Sb": 3.08, "O": -1.29}, "mean_basin_volumes_Å3": {"Yb": 12.7, "Ti": 6.8, "Sb": 8.8, "O": 13.6}}, "structure": {"cell": {"a": 5.163, "c": 4.756}, "sites": [["Yb", "1a", 0, 0, 0], ["Ti", "1d", "1/3", "2/3", 0.5], ["Sb", "1f", "2/3", "1/3", 0.5], ["O", "6l", 0.0021, 0.36, 0.2747]], "relaxed_in": "r²SCAN", "starting_structure": "a guess, made by putting other elements into another crystal's structure, and relaxing or resizing it with learned potentials"}, "ground_state": {"method": "r²SCAN", "program": "our DFT code", "energy_above_hull_meV_per_atom": 33, "magnetic_order": "ferromagnetic", "kind_of_order_is_decided_in_this_method": false}, "notes_on_the_results": {"notes": ["The remaining notes are on the crystal's structure and ground state.", "The magnetic order is undecided, since the lowest states are too close to rank with confidence.", "The gap depends on the order: in r²SCAN and on the same k-points, another state, with opposed spins and no net moment, has a gap that is 0.13 eV wider."]}, "run_times": {"this_property": ["Our DFT code, r²SCAN single point with Bader charges (9 atoms, 392 k-points, spin-polarised): 2.4 min on 4 vCPUs (Intel Xeon)."]}}